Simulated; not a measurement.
{"formula": "WMoS4", "space_group": "Amm2", "property": "Seebeck coefficient against doping and temperature", "of": {"carriers": "holes"}, "method": {"name": "Boltzmann equation at a constant relaxation time, on r²SCAN's bands with spin–orbit coupling and without rVV10", "program": "The DFT code and BoltzTraP2 26.3.1"}, "notes": ["BoltzTraP2 interpolated the bands from 385 k-points that symmetry leaves distinct, and misses further points near the edges by about 1 meV.", "Each mass is that of one parabolic band with as many holes and the same conductivity or Seebeck coefficient. Those are of the holes alone, and count the undoped crystal's own among them.", "The values without an axis are for grains of all orientations side by side.", "While one sign of carrier conducts, the coefficient depends on how the relaxation time changes with energy, and not on its length. The second set of values has scattering in proportion to the density of states, which in doped crystals missed measurements by more, nearly always falling short, and sometimes had the wrong sign.", "Doping only moves the Fermi level in the static crystal's bands, which is crude at 10²¹ per cm³. Phonon drag and polarons are left out, and whether the crystal can be so doped or so heated isn't calculated.", "The remaining notes are on the crystal's structure and ground state.", "The gap in r²SCAN+rVV10 is typically 20 to 30% too narrow, by our tests."], "caution": "Some of these results are doubtful; see the notes after them.", "structure": {"cell": {"a": 3.179, "b": 12.642, "c": 5.488}, "sites": [["W", "2a", 0, 0, 0], ["Mo", "2b", 0.5, 0, 0.4978], ["S", "4d", 0, 0.1233, 0.3319], ["S", "4e", 0.5, 0.1231, 0.8329]], "relaxed_in": "r²SCAN+rVV10", "starting_structure": "a calculated one from the Open Quantum Materials Database"}, "values": {"net_doping_per_cm3": [1e+18, 1e+19, 1e+20, 1e+21], "seebeck_coefficient_microvolt_per_K": {"300 K": [459, 265, 99, 26], "600 K": [549, 352, 168, 56], "900 K": [554, 406, 217, 84]}, "seebeck_coefficient_with_scattering_by_density_of_states_microvolt_per_K": {"300 K": [410, 220, 70, 7], "600 K": [501, 305, 127, 12], "900 K": [541, 355, 168, 24]}, "seebeck_coefficient_by_axis_microvolt_per_K": {"a": {"300 K": [459, 265, 99, 26], "600 K": [549, 352, 168, 56], "900 K": [552, 406, 217, 83]}, "b": {"300 K": [458, 264, 98, 26], "600 K": [547, 350, 166, 51], "900 K": [569, 403, 213, 75]}, "c": {"300 K": [460, 266, 100, 27], "600 K": [551, 354, 170, 61], "900 K": [539, 410, 220, 94]}}, "conductivity_over_relaxation_time_1e18_per_ohm_m_s": {"300 K": [0.037, 0.37, 3.6, 32], "600 K": [0.036, 0.36, 3.5, 32], "900 K": [0.037, 0.35, 3.5, 32]}, "conductivity_over_relaxation_time_by_axis_1e18_per_ohm_m_s": {"a": {"300 K": [0.042, 0.42, 4.1, 37], "600 K": [0.041, 0.41, 4.1, 37], "900 K": [0.043, 0.4, 4.0, 36]}, "b": {"300 K": [0.036, 0.36, 3.5, 30], "600 K": [0.035, 0.35, 3.4, 30], "900 K": [0.035, 0.34, 3.3, 29]}, "c": {"300 K": [0.032, 0.32, 3.2, 30], "600 K": [0.032, 0.32, 3.2, 30], "900 K": [0.034, 0.32, 3.1, 30]}}, "undoped_seebeck_coefficient_microvolt_per_K": {"600 K": -83, "900 K": -36}, "undoped_seebeck_coefficient_with_scattering_by_density_of_states_microvolt_per_K": {"600 K": 599, "900 K": 478}, "undoped_seebeck_coefficient_by_axis_microvolt_per_K": {"a": {"600 K": -89, "900 K": -47}, "b": {"600 K": 168, "900 K": 166}, "c": {"600 K": -265, "900 K": -170}}, "undoped_conductivity_over_relaxation_time_1e18_per_ohm_m_s": {"600 K": 0.0002, "900 K": 0.013}, "undoped_conductivity_over_relaxation_time_by_axis_1e18_per_ohm_m_s": {"a": {"600 K": 0.00023, "900 K": 0.015}, "b": {"600 K": 0.00016, "900 K": 0.0098}, "c": {"600 K": 0.00021, "900 K": 0.013}}, "undoped_carriers_of_each_sign_per_cm3": {"600 K": 2700000000000000.0, "900 K": 1.9e+17}, "fermi_level_below_the_valence_band_top_eV": {"300 K": [-0.07, -0.01, 0.1, 0.44], "600 K": [-0.2, -0.08, 0.07, 0.43], "900 K": [-0.35, -0.17, 0.04, 0.41]}, "conductivity_mass_in_electron_masses": {"300 K": [0.77, 0.77, 0.78, 0.87], "600 K": [0.78, 0.79, 0.79, 0.87], "900 K": [0.8, 0.8, 0.81, 0.89]}, "seebeck_mass_in_electron_masses": {"300 K": [0.77, 0.77, 0.77, 0.87], "600 K": [0.77, 0.77, 0.77, 0.95], "900 K": [0.79, 0.79, 0.8, 0.98]}, "highest_power_factor_over_relaxation_time_1e10_W_per_m_K2_s": {"300 K": 3.7, "600 K": 10, "900 K": 23}, "doping_at_that_power_factor_per_cm3": {"300 K": 6e+19, "600 K": 2e+20, "900 K": 1e+21}, "seebeck_coefficient_at_that_power_factor_microvolt_per_K": {"300 K": 129, "600 K": 131, "900 K": 84}, "with_a_coefficient_of_at_least_100_microvolt_per_K": {"highest_power_factor_over_relaxation_time_1e10_W_per_m_K2_s": {"900 K": 21}, "doping_at_that_power_factor_per_cm3": {"900 K": 6e+20}, "seebeck_coefficient_at_that_power_factor_microvolt_per_K": {"900 K": 100}}, "gap_of_these_bands_eV": 1.07}, "ground_state": {"method": "r²SCAN+rVV10", "program": "dft", "energy_above_hull_meV_per_atom": 3, "magnetic_order": "none"}, "notes_on_the_results": {"notes": ["The undoped crystal's own electrons and holes change the coefficient by 10 μV/K or more up to 10¹⁸ per cm³ at 900 K, and the second set's often at heavier doping and lower temperature too. Those values hang on the gap, and on giving electrons and holes the same relaxation time. r²SCAN usually makes a gap too narrow. HSE06 gives these bands a gap of 1.49 eV.", "The bands have a gap of 1.07 eV, against a gap of 1.12 eV without spin–orbit coupling.", "Within 0.3 eV of their top, the valence bands have maxima at the zone-boundary point k = (0, 1, 0) (one valley). Here k is in the reciprocal axes of the conventional cell. Valleys with a barrier of under 15 meV between them count as one.", "The undoped values hang on the gap, and the coefficient above all on the assumption that electrons and holes have the same relaxation time. At 600 and 900 K the two sets disagree even in its sign, so the bands alone don't settle it. At 600 K they hold only for a perfect crystal, since a real one's defects can outnumber so few carriers. At 600 K the coefficient can be tens of μV/K off, since the sums count no state over 18 kT from the Fermi level. At 300 K the gap is too wide for the sums to give them.", "The highest power factor is sought among the dopings of 10¹⁷ to 10²¹ per cm³ that give the coefficient the carriers' own sign, and leave the Fermi level within 0.5 eV of the gap. At 900 K it is still rising at one of those limits. At 900 K its coefficient is under 100 μV/K in size, so the carriers' own conduction of heat would leave a poor thermoelectric.", "The remaining notes are on the crystal's structure and ground state.", "The crystal's relaxation moved far from the starting structure."], "on_the_method": {"known_error": "In our only tests with gaps over 1 eV in r²SCAN, on three oxides and TiCoSb, whose gaps reach 2.2 eV, it fell short of all 14 measured coefficients, typically by a third."}}, "run_times": {"this_property": ["r²SCAN single point, 2 runs (6 atoms): 4 s (105 k-points) and 7 s (324 k-points) on 4 vCPUs (AMD EPYC).", "r²SCAN single point with band energies, 3 runs (6 atoms, 105 k-points): from 5 s (bands at 39 k-points) to 9 s (bands at 109 k-points) on 4 vCPUs (AMD EPYC), summing to 22 s.", "r²SCAN+SOC single point with band energies, 3 runs (6 atoms, 105 k-points): from 11 s (bands at 70 k-points) to 22 s (bands at 209 k-points) on 16 vCPUs (AMD EPYC), summing to 47 s.", "BoltzTraP2, band interpolation and Boltzmann transport (6 atoms, 12 bands, 385 irreducible k-points): 8 s on 4 vCPUs (AMD EPYC).", "BoltzTraP2, band interpolation and search for valleys (6 atoms, 12 bands, 385 irreducible k-points): 3 s on 4 vCPUs (AMD EPYC).", "Together these used 15 vCPU-minutes."]}}